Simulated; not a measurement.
{"formula": "BaSnS2", "space_group": "P2_1/c", "property": "an insulator's band gap by Slater's half-occupation idea, a semilocal stand-in for GW", "method": {"name": "the DFT-1/2 method, starting from the crystal as relaxed in r²SCAN+rVV10", "program": "VASP 6.6.1; Quantum ESPRESSO 7.5 for the free atoms' tabulated potentials", "run_in": "PBEsol-1/2", "in_general": "Ferreira, Marques and Teles's method (2008) adds to PBEsol the change in an atom's potential on losing half an electron, cut off to give the widest gap. It is self-consistent, without spin–orbit coupling. Against Tran and Blaha's measured gaps (2017), ours average 0.3 eV too wide for 32 semiconductors (at worst 1.0), and too narrow for five wide-gap oxides (0.5), seven wide-gap halides (1.0), and copper(I) oxide and halides (0.9). Quantum ESPRESSO's atomic code gives that change in the potential, and VASP the levels. Our own scripts trim the change, add it to the PAW data, choose the shells and radii, and find the band edges.", "caveats": ["Its base functional and its rule for d shells were kept here partly because the alternatives overshot measured gaps further, and this crystal may have been among those compared."]}, "caution": "Some of these results are doubtful; see the notes after them.", "values": {"band_gap_in_PBEsol-1/2_in_eV": 2.65, "excess_of_the_least_direct_gap_over_the_band_gap_in_PBEsol-1/2_in_eV": 0.04}, "structure": {"cell": {"a": 6.102, "b": 12.155, "c": 6.262, "beta": 97.26}, "sites": [["Ba", "4e", 0.063, 0.1188, 0.2594], ["Sn", "4e", 0.4527, 0.6317, 0.6979], ["S", "4e", 0.1311, 0.125, 0.7669], ["S", "4e", 0.4221, 0.6605, 0.1061]], "relaxed_in": "r²SCAN+rVV10", "starting_structure": "a measured one from the Crystallography Open Database"}, "notes_on_the_results": {"notes": ["Band gap in PBEsol-1/2, by VASP, on the structure that r²SCAN+rVV10 gave: 2.65 eV, indirect, from a point near k = (0.48, 0, −0.39) to the zone-boundary point k = (0.5, 0, 0). The least direct gap is 2.70 eV, at a point near k = (0.52, 0, −0.39). Here k is in the reciprocal axes of the conventional cell.", "In plain PBEsol, the valence top's projection on the atoms' orbitals is 47% S p, 29% Sn s and 21% Sn p. Half an electron was taken from each of S 3p and Sn 5s.", "The radii were scanned on a coarser k-mesh, where plain PBEsol gives a gap of 1.71 eV. Each shell was scanned with the other kept shells corrected. With S 3p's potential cut off at 1.53, 1.79 and 2.10 Å, the gap is 2.56, 2.66 and 2.56 eV, against 1.86 without it, so 1.79 Å was taken. With Sn 5s's potential cut off at 1.15, 1.35 and 1.58 Å, the gap is 2.63, 2.66 and 2.63 eV, against 2.45 without it, so 1.35 Å was taken.", "With the correction, the projection is 47% S p, 35% Sn s and 17% Sn p at the valence top, and 57% Sn p, 12% Sn s and 10% S p at the conduction bottom. The tin and lead chalcogenides that we tested have such a top too, and their gaps came out too wide by about 0.6 eV or more, partly for want of spin–orbit coupling.", "Band gap in r²SCAN+rVV10 itself, by our DFT code in the ground state: 2.02 eV, indirect, from a point near k = (0.46, 0, −0.36) to the zone-boundary point k = (0.5, 0, 0)."], "on_the_method": {"caveats": ["With the correction, the projection is 47% S p, 35% Sn s and 17% Sn p at the valence top, and 57% Sn p, 12% Sn s and 10% S p at the conduction bottom. The tin and lead chalcogenides that we tested have such a top too, and their gaps came out too wide by about 0.6 eV or more, partly for want of spin–orbit coupling."]}}, "run_times": {"this_calculation": ["VASP, PBEsol-1/2 ground state and band-edge search, with the coarser runs that choose the correction (16 atoms, 20 k-points): 25 min on 16 vCPUs (AMD EPYC)."]}}